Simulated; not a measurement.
{"formula": "KTl2UCl8", "space_group": "P2/m", "property": "magnetic ground state among collinear orders", "method": {"name": "r²SCAN+rVV10", "program": "dft", "known_error": "On compounds of Ce, Yb and the actinides in our tests, it told rightly whether a magnet has a net moment or is an antiferromagnet in 29 of 41, and gave moments to 30 of 43 that have no magnetic order. Its competing phases and elements may have used any of our builds. Put on one zero, their energies agreed within 0.13 meV per atom in nine of ten, but about one magnetic run in fifty ended in another state."}, "notes": ["The moments are spins alone, and a site's is that within a sphere whose radius is about 0.4 of its atom's shortest bond.", "A label such as Cl2 counts that element's sites, in the structure's order.", "The values with spin–orbit coupling rest on a further run, with no atom moved and the spins started along c. All the others leave it out. A small change in an actinide's spin doesn't show that the coupling matters little.", "A partly filled 5f shell has several states in r²SCAN, and a calculation can end in one that is up to 0.1 eV per atom above the lowest, with another gap and another ranking of the magnetic orders. In our tests against measurement, r²SCAN bound uranium's fluorides and chlorides too strongly, by 0.06 to 0.24 eV per atom, and most at its highest valences.", "The moments on uranium are the spins alone, without the orbital moment, which opposes the spin and is usually as large or larger. The real moments on uranium, and their order, may be quite different, or they may vanish.", "r²SCAN puts the filled 5f levels of uranium too high and the empty ones too low, so the real gap may be much wider than r²SCAN's, as it was by 1.5 to 2 eV in our tests of three dioxides."], "caution": "Some of these results are doubtful; see the notes after them.", "values": {"magnetic_order": "ferromagnetic", "kind_of_order_is_decided_in_this_method": false, "net_moment_μB_per_formula_unit": 1.0, "magnetisation_T": 0.03, "site_moments_μB": {"U": 1.1, "Cl2": -0.04, "Cl3": -0.03}, "with_spin_orbit": {"sizes_of_spin_moments_μB": {"U": 1.0}, "net_spin_moment_μB_per_formula_unit": 0.93}, "without_it_on_the_same_k_points": {"sizes_of_spin_moments_μB": {"U": 1.1}, "net_spin_moment_μB_per_formula_unit": 1.0}, "list_of_orders": [{"order": "spins opposed in none of the U–U pairs at 5.83 Å, all at 7.52 Å and none at 9.32 Å", "energy_meV_per_magnetic_atom": -0.1}, {"order": "spins opposed in none of the U–U pairs at 5.83 Å, all at 7.52 Å and all at 9.32 Å", "energy_meV_per_magnetic_atom": -0.1}, {"order": "spins opposed in none of the U–U pairs at 5.83 Å, none at 7.52 Å and all at 9.32 Å", "energy_meV_per_magnetic_atom": 0.0}, {"order": "parallel spins", "energy_meV_per_magnetic_atom": 0}, {"order": "spins opposed in all of the U–U pairs at 5.83 Å, none at 7.52 Å and all at 9.32 Å", "energy_meV_per_magnetic_atom": 0.2}]}, "structure": {"cell": {"a": 5.828, "b": 9.322, "c": 7.517, "beta": 106.31}, "sites": [["K", "1a", 0, 0, 0], ["Tl", "2l", 0.5, 0.2286, 0.5], ["U", "1b", 0, 0.5, 0], ["Cl", "2m", 0.5235, 0, 0.2477], ["Cl", "2n", 0.4236, 0.5, 0.199], ["Cl", "4o", 0.067, 0.3017, 0.7856]], "relaxed_in": "r²SCAN+rVV10", "starting_structure": "a calculated one from the Alexandria database"}, "ground_state": {"method": "r²SCAN+rVV10", "program": "dft", "energy_above_hull_meV_per_atom": 65}, "notes_on_the_results": {"notes": ["By their coarse meshes of k-points, the list's energies can be several meV off.", "The lowest orders that were compared lie within 1 meV per magnetic atom of each other, so in this method the crystal would order only below about 10 K, if at all, unless other pairs of spins couple more strongly.", "The crystal's relaxation moved far from the starting structure.", "The crystal's strongest bonds, judged by their lengths, formed layers before its relaxation, and now form a three-dimensional network.", "The magnetic order is undecided, since the lowest states are too close to rank with confidence. One of them has opposed spins and no net moment, and the values are for another.", "No state is clearly lower than this one, of those found from 13 collinear starts. The list's distances and energies, per U, are from rougher runs with fewer k-points, on the structure relaxed from parallel spins. With the full k-points, and relaxed only where that promised a gain, the best other state lies 0.1 meV per U lower. That is so slight that parallel spins are shown by convention. The gap depends on the order: in r²SCAN+rVV10 and on the same k-points, another state, with opposed spins and no net moment, has a gap that is 0.05 eV wider. The list leaves out further states, from +0.2 up."]}}